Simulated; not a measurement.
{"formula": "WRhB", "space_group": "Cmcm", "property": "plasma frequency and Fermi velocity", "method": {"name": "r²SCAN", "program": "The DFT code and BoltzTraP2 26.3.1", "known_error": "In our tests on 28 metals, its plasma frequencies missed the measured ones by 13% in the median and were mostly too high, most of all in the magnets Fe and FeSn, at 1.7 and 2.6 times the measured."}, "notes": ["BoltzTraP2 interpolated the bands from 495 irreducible k-points. The sums over the Fermi surface are at 300 K, without spin–orbit coupling. The plasma frequency is Drude's, unscreened. All electrons are taken to have one mean free path λ, which isn't calculated. Correlations that make electrons heavier are left out."], "caution": "The crystal's structure or ground state is in some doubt; see the notes after the results.", "values": {"plasma_frequency_eV": 5.05, "rms_fermi_velocity_1e5_m_per_s": 4.51, "resistivity_times_mean_free_path_1e-16_ohm_m2": 9.17, "lowest_plasma_frequency_eV": 4.1, "highest_plasma_frequency_eV": 5.87, "resistivity_times_mean_free_path_along_best_axis_1e-16_ohm_m2": 6.58, "resistivity_times_mean_free_path_along_worst_axis_1e-16_ohm_m2": 15.1}, "structure": {"cell": {"a": 3.476, "b": 13.568, "c": 2.944}, "sites": [["W", "4c", 0, 0.0893, 0.25], ["Rh", "4c", 0, 0.3043, 0.25], ["B", "4c", 0, 0.4657, 0.25]], "relaxed_in": "r²SCAN", "starting_structure": "a calculated one from the Alexandria database"}, "ground_state": {"method": "r²SCAN", "program": "dft", "energy_above_hull_meV_per_atom": 90, "magnetic_order": "none"}, "notes_on_the_results": {"notes": ["The plasma frequency is 5.87 eV along c, 5.03 along a and 4.10 along b, with a root mean square of 5.05. On their own k-mesh, these sums have 0.56 states per eV and atom at the Fermi level.", "The resistivity times λ is 6.58 × 10⁻¹⁶ Ω m² along c, 9.15 along a and 15.1 along b, with a harmonic mean of 9.17.", "The remaining notes are on the crystal's structure and ground state.", "Another structure of this formula, one built by analogy with a form of WCoB, in space group Pnma, lies 9 meV per atom below the crystal."]}, "run_times": {"this_property": ["r²SCAN single point with band energies, 2 runs (6 atoms, 640 k-points): 15 s (bands at 194 k-points) and 18 s (bands at 320 k-points) on 4 vCPUs (AMD EPYC).", "r²SCAN single point with band energies (6 atoms, 640 k-points, bands at 495 k-points): 8 s on 16 vCPUs (AMD EPYC).", "BoltzTraP2, band interpolation and Boltzmann transport, 2 runs (6 atoms, 5 bands): 7 s (194 irreducible k-points) and 7 s (495 irreducible k-points) on 4 vCPUs (Intel Xeon).", "Together these used 5.3 vCPU-minutes."]}}